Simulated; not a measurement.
{"title": "Diffusion of Bi through HfC, by Hf vacancies", "series": ["Bi in conducting carbides, on a metal's site", "Guests in HfC, on the Hf site"], "method": "Plane-wave PAW DFT in our DFT code, in a neutral periodic cell of the ideal crystal, of fixed size, at 0 K, with no zero-point energy or spin–orbit coupling. The learned potentials PET-MAD-S 1.6 and PET-OMat-S 1.0 proposed starting structures, and give none of the values. r²SCAN relaxed them with quicker settings: a 2×2×2 k-mesh, a smearing of 0.2 eV, coarser grids, larger cores for a host's late metals, and plane waves that fade out around 390 eV. r²SCAN's energies are single points at those structures, on a 5×5×5 mesh (interpolated from a coarser one) with that cutoff at 390 eV and a search for lower electronic and magnetic states, and are extrapolated from a smearing of 0.1 eV to none. PBEsol, RPBE and optB86b-vdW gave single points on the coarse mesh, with spin only where r²SCAN has moments and with those structures stretched to each one's own lattice, and take r²SCAN's correction for the mesh.", "search": "As the barrier was high, each potential led a search of its own. In the one that is kept, the potential found 60 forms and tried 170 paths between them. Over both, r²SCAN made 96 relaxations, screened the saddles that could matter by single points, and made 84 climbing-image elastic bands, from bent starts. No saddle's vibrations were calculated. The search allows one vacancy, within 6.0 Å of the guest, and at most one host atom on a wrong site, so it leaves out clusters of vacancies. This is diffusion through the perfect lattice, while in a real film grain boundaries are often much faster.", "definitions": "The migration barrier is the highest saddle of the lowest path found on which the guest can travel without end, over the defect's lowest form. The pair has to travel as a whole, so the vacancy must also get round the guest, or leave it and come back. A binding energy is positive where the two attract. The activation energies are the highest saddle over the lone guest on its site, with and without the cost of making the vacancy, and hold at low temperature while few guests are paired. But where a vacancy costs less than the binding energy, most guests on these sites are paired in equilibrium, so the one with equilibrium vacancies counts from the pair, and equals the migration barrier. Clusters aren't allowed for. A guest that prefers another sort of site has to pay that difference too. A removed host atom goes to a reservoir at either of two limits. Each is where the host meets that pure element (hexagonal close-packed Hf; diamond) or, if that comes first, where the other element's vacancies cost nothing. Each method has its own limits, which are named as in r²SCAN. These are outer bounds, which ignore antisites, the host's other compounds and any that the guest would form. A relaxation volume is by how much the defect would swell a free crystal, and directions are on the conventional cell's three axes.", "known_errors": "Against measurements, the main method's activation energies with equilibrium vacancies, taken at a pure element's chemical potential or midway between the two and not at these records' narrower limits, were 51% off on average (2.25 eV, and at worst 101% too high, for Mo in MoSi₂) for 10 cases in TiC, ZrC, NbC, NiAl, MoSi₂, TiSi₂, CoSi₂ and TiN, and 9 were too high. That misses our mark for the values. The other functionals erred alike. The cell's size and the search's limits explain a part. The rest, which wasn't tested, is probably that real samples are off stoichiometry, and diffuse by clusters of defects or along boundaries. So diffusion in a real film may be many decades faster. The barrier wasn't checked apart from the other terms. In tests, a final mesh 1.6 times as dense moved 9 barriers by 0.01 eV on average (0.4% of their size, and 0.03 eV at most), and 21 vacancies' formation energies by 0.03 eV on average (1.4% of their size, and 0.13 eV at most). Cells of twice the size moved 14 barriers by 0.09 eV on average (3.0% of their size, and 0.39 eV at most), and 12 vacancies' formation energies by 0.07 eV on average (2.3% of their size, and 0.29 eV at most). VASP in our DFT code's place moved 7 barriers by 0.01 eV on average (0.3% of their size, and 0.02 eV at most), and 4 vacancies' formation energies by 0.01 eV on average (0.3% of their size, and 0.02 eV at most). The search can miss a lower path or form. Of 53 routes that a test searched again, twice as hard and with other potentials, 4 ended with a saddle or a resting form over 0.1 eV lower, and 2 with one that much higher, by up to 23% of the barrier. Binding energies are less sure in proportion. The denser mesh moved 7 of them by 0.03 eV on average (9% of their size, and 0.06 eV at most), and the larger cells moved 10 by 0.04 eV (10%, and 0.14 eV at most).", "doubts": ["Some of these results are doubtful; see the notes after them."], "host": {"name": "HfC", "structure": "rock salt", "space_group": "Fm-3m (225)", "r²SCAN lattice constants, Å": [4.641, 4.641, 4.641], "r²SCAN bulk modulus, GPa": 245, "supercell": "128 sites, at least 13.13 Å from their images", "formation energy, eV per atom": {"r²SCAN": -1.14, "PBEsol": -1.0, "RPBE": -0.97, "optB86b-vdW": -1.05}, "r²SCAN mean Bader charges, e": {"Hf": 2.07, "C": -2.07}, "r²SCAN chemical potentials, in eV from the pure elements'": {"Hf-rich (where C vacancies cost nothing)": {"Hf": -0.84, "C": -1.44}, "C-rich": {"Hf": -2.28, "C": 0.0}}}, "values": {"migration barrier, eV": {"r²SCAN": 5.9, "PBEsol": 6.56, "RPBE": 5.84, "optB86b-vdW": 5.99}, "vacancy's formation energy, eV": {"against pure Hf": {"r²SCAN": 9.13, "PBEsol": 9.01, "RPBE": 8.19, "optB86b-vdW": 9.04}, "Hf-rich (where C vacancies cost nothing)": {"r²SCAN": 8.29, "RPBE": 7.36, "optB86b-vdW": 8.36}, "C-rich": {"r²SCAN": 6.85, "RPBE": 6.24, "optB86b-vdW": 6.94}}, "activation energy with equilibrium vacancies, eV": {"Hf-rich (where C vacancies cost nothing)": {"r²SCAN": 11.29, "PBEsol": 11.18, "RPBE": 10.26, "optB86b-vdW": 11.24}, "C-rich": {"r²SCAN": 9.84, "PBEsol": 9.96, "RPBE": 9.14, "optB86b-vdW": 9.82}}, "the lone vacancy": "It rebuilds itself, which gains 0.72 eV in r²SCAN with the quicker settings. Empty or shared sites: Hf, C. An atom of C lies off the sites, 1.35 Å from an atom of C.", "binding energy of the lowest pair, eV": {"r²SCAN": 2.91, "RPBE": 2.94, "optB86b-vdW": 3.11}, "activation energy at a fixed concentration of vacancies, eV": {"r²SCAN": 2.99, "RPBE": 2.9, "optB86b-vdW": 2.87}, "the path's highest hop that moves the guest": {"in which": "the guest moves 3.1 Å, an atom of C moves 2.13 Å and an atom of C moves 2.13 Å", "its top over the lowest pair, eV": {"r²SCAN": 3.71, "PBEsol": 4.57, "RPBE": 3.8, "optB86b-vdW": 3.9}}, "directions": "That barrier is for travel in all three dimensions."}, "rates": {"about": "Each is log₁₀ of a rate in s⁻¹, as ν exp(−E/kT) with that functional's energy. ν is 3.4 THz, the frequency in a sine-shaped well of the limiting hop's r²SCAN height, length and mass. That leaves out the entropy and the number of equivalent hops, which can add two or more decades, and an error of 0.1 eV is 0.75 decades at 400 °C.", "one pair's passages over the highest saddle": {"100 °C": {"r²SCAN": -67.2, "PBEsol": -76.0, "RPBE": -66.3, "optB86b-vdW": -68.3}, "400 °C": {"r²SCAN": -31.7, "PBEsol": -36.6, "RPBE": -31.2, "optB86b-vdW": -32.3}, "800 °C": {"r²SCAN": -15.2, "PBEsol": -18.3, "RPBE": -14.9, "optB86b-vdW": -15.6}}}, "the lowest form, in r²SCAN": {"form": "The guest is on a site of Hf, 0.22 Å from its centre. Empty or shared sites: C (2.2 Å from the guest), C (2.2 Å from the guest), Hf (3.1 Å from the guest). An atom of C (3.7 Å from the guest) lies off the sites, 1.48 Å from an atom of C. An atom of C (3.7 Å from the guest) lies off the sites, 1.48 Å from an atom of C.", "guest's nearest atoms' distances, Å": {"C": [2.46, 2.46, 2.51, 2.52]}, "guest's Bader charge, e": 0.6, "guest's Bader volume, Å³": 23.4, "guest's moment, μB": 0.0, "relaxation volume, Å³": 2.0, "atoms around the guest (x y z from it, Å)": "C -2.45 0.13 -0.14; C 2.45 0.14 -0.13; C 0.00 2.51 -0.15; C 0.00 0.15 -2.52; Hf -2.43 0.16 2.15; Hf 2.43 -2.15 -0.16; Hf 2.45 0.18 2.17; Hf -2.45 -2.18 -0.18; Hf 0.00 2.58 2.14; Hf 0.00 -2.14 -2.58; Hf 2.34 2.47 -0.16; Hf -2.34 0.15 -2.47; Hf -2.34 2.47 -0.15; Hf 2.34 0.15 -2.48; Hf 0.00 2.44 -2.45"}, "the highest saddle, in r²SCAN": {"on a hop in which": "an atom of Hf moves 3.39 Å", "guest's nearest atoms' distances, Å": {"C": [2.33, 2.46, 2.47, 2.51, 2.56]}, "guest's Bader charge, e": 0.92, "guest's Bader volume, Å³": 19.9, "guest's moment, μB": 0.0, "relaxation volume, Å³": 11.8, "atoms around the guest (x y z from it, Å)": "C -0.02 -0.32 2.31; C 2.45 -0.21 -0.14; C -2.46 -0.19 -0.14; C -0.01 -2.51 -0.12; C -0.02 -0.18 -2.55; Hf 2.29 -0.18 2.20; Hf -2.32 -0.18 2.20; Hf -2.54 2.03 -0.15; Hf -0.04 2.02 -2.58; Hf 2.57 2.07 -0.13; Hf -0.01 -2.53 2.21; Hf 2.30 -2.49 -0.13; Hf 2.34 -0.20 -2.47; Hf -2.34 -2.50 -0.13; Hf -2.37 -0.21 -2.48"}, "path": {"about": "Energies here are r²SCAN's with the quicker settings, over form A, which is the lowest with the final ones. These hops can be repeated without end, and each round advances the guest by 1.64 Å along [1 1 0] on average.", "forms": {"A": {"energy, eV": 0.0, "form": "The guest is on a site of Hf, 0.22 Å from its centre. Empty or shared sites: C (2.2 Å from the guest), C (2.2 Å from the guest), Hf (3.1 Å from the guest). An atom of C (3.7 Å from the guest) lies off the sites, 1.48 Å from an atom of C. An atom of C (3.7 Å from the guest) lies off the sites, 1.48 Å from an atom of C."}, "B": {"energy, eV": 0.23, "form": "The guest is on a site of Hf, 0.22 Å from its centre. Empty or shared sites: C (2.1 Å from the guest), C (2.2 Å from the guest), Hf (3.1 Å from the guest). An atom of C (3.7 Å from the guest) lies off the sites, 1.4 Å from an atom of C. An atom of C (3.7 Å from the guest) lies off the sites, 1.48 Å from an atom of C."}, "C": {"energy, eV": 0.46, "form": "The guest is on a site of Hf, 0.17 Å from its centre. Empty or shared sites: C (2.2 Å from the guest), C (2.2 Å from the guest), Hf (3.1 Å from the guest). An atom of C (3.0 Å from the guest) lies off the sites, 1.38 Å from an atom of C. An atom of C (3.6 Å from the guest) lies off the sites, 1.37 Å from an atom of C."}, "D": {"energy, eV": 0.51, "form": "The guest is on a site of Hf, 0.17 Å from its centre. Empty or shared sites: C (2.2 Å from the guest), Hf (3.2 Å from the guest). An atom of C (3.5 Å from the guest) lies off the sites, 1.33 Å from an atom of C."}, "E": {"energy, eV": 0.57, "form": "The guest is on a site of Hf, 0.15 Å from its centre. Empty or shared sites: C (2.2 Å from the guest), Hf (3.3 Å from the guest). An atom of C (3.0 Å from the guest) lies off the sites, 1.34 Å from an atom of C."}, "F": {"energy, eV": 0.77, "form": "The guest is on a site of Hf, 0.19 Å from its centre. Empty or shared sites: C (2.1 Å from the guest), Hf (3.1 Å from the guest). An atom of C (3.3 Å from the guest) lies off the sites, 1.49 Å from an atom of C."}, "G": {"energy, eV": 1.03, "form": "The guest is on a site of Hf, 0.22 Å from its centre. Empty or shared sites: C (2.2 Å from the guest), Hf (3.1 Å from the guest). An atom of C (3.8 Å from the guest) lies off the sites, 1.35 Å from an atom of C."}, "H": {"energy, eV": 1.17, "form": "The guest is on a site of Hf, 0.23 Å from its centre. Empty or shared sites: C (2.1 Å from the guest), Hf (3.1 Å from the guest). An atom of C (4.0 Å from the guest) lies off the sites, 1.52 Å from an atom of C."}, "I": {"energy, eV": 0.87, "form": "The guest is on a site of Hf, 0.21 Å from its centre. Empty or shared sites: C (2.2 Å from the guest), Hf (3.1 Å from the guest). An atom of C (3.8 Å from the guest) lies off the sites, 1.35 Å from an atom of C."}, "J": {"energy, eV": 3.06, "form": "The guest is on a site of Hf, 0.17 Å from its centre. Empty site: Hf (3.1 Å from the guest)."}, "K": {"energy, eV": 3.97, "form": "The guest is on a site of Hf, 0.22 Å from its centre. Empty or shared sites: C (2.2 Å from the guest), Hf (3.1 Å from the guest). An atom of C (3.8 Å from the guest) lies off the sites, 1.55 Å from an atom of C."}, "L": {"energy, eV": 4.03, "form": "The guest is on a site of Hf, 0.23 Å from its centre. Empty or shared sites: C (2.2 Å from the guest), Hf (3.1 Å from the guest). An atom of C (4.0 Å from the guest) lies off the sites, 1.55 Å from an atom of C."}, "M": {"energy, eV": 1.04, "form": "The guest is on a site of Hf, 0.12 Å from its centre. Empty or shared sites: C (2.2 Å from the guest), Hf (4.5 Å from the guest). An atom of C (4.6 Å from the guest) lies off the sites, 1.35 Å from an atom of C."}}, "hops": [{"from": "A", "to": "B", "in which": "an atom of C moves 0.85 Å", "top, eV": 0.46}, {"from": "B", "to": "C", "in which": "an atom of C moves 0.96 Å", "top, eV": 0.71}, {"from": "C", "to": "D", "in which": "an atom of C moves 2.1 Å", "top, eV": 1.63}, {"from": "D", "to": "E", "in which": "an atom of C moves 1.21 Å", "top, eV": 0.96}, {"from": "E", "to": "F", "in which": "an atom of C moves 0.63 Å", "top, eV": 0.93}, {"from": "F", "to": "G", "in which": "an atom of C moves 0.74 Å", "top, eV": 1.25}, {"from": "G", "to": "H", "in which": "an atom of C moves 0.72 Å", "top, eV": 1.38}, {"from": "H", "to": "I", "in which": "an atom of C moves 0.76 Å", "top, eV": 1.39}, {"from": "I", "to": "J", "in which": "an atom of C moves 2.64 Å", "top, eV": 5.03}, {"from": "J", "to": "K", "in which": "an atom of C moves 1.94 Å", "top, eV": 5.2}, {"from": "K", "to": "L", "in which": "an atom of C moves 0.62 Å", "top, eV": 4.32}, {"from": "L", "to": "M", "in which": "an atom of Hf moves 3.39 Å", "top, eV": 5.92}, {"from": "M", "to": "L", "in which": "an atom of Hf moves 3.39 Å", "top, eV": 5.92}, {"from": "L", "to": "K", "in which": "an atom of C moves 0.62 Å", "top, eV": 4.32}, {"from": "K", "to": "J", "in which": "an atom of C moves 1.94 Å", "top, eV": 5.2}, {"from": "J", "to": "I", "in which": "an atom of C moves 2.64 Å", "top, eV": 5.03}, {"from": "I", "to": "H", "in which": "an atom of C moves 0.76 Å", "top, eV": 1.39}, {"from": "H", "to": "G", "in which": "an atom of C moves 0.72 Å", "top, eV": 1.38}, {"from": "G", "to": "F", "in which": "an atom of C moves 0.74 Å", "top, eV": 1.25}, {"from": "F", "to": "E", "in which": "an atom of C moves 0.63 Å", "top, eV": 0.93}, {"from": "E", "to": "D", "in which": "an atom of C moves 1.21 Å", "top, eV": 0.96}, {"from": "D", "to": "D", "in which": "the guest moves 3.1 Å, an atom of C moves 2.13 Å and an atom of C moves 2.13 Å", "top, eV": 3.77}, {"from": "D", "to": "C", "in which": "an atom of C moves 2.1 Å", "top, eV": 1.63}, {"from": "C", "to": "B", "in which": "an atom of C moves 0.96 Å", "top, eV": 0.71}, {"from": "B", "to": "A", "in which": "an atom of C moves 0.85 Å", "top, eV": 0.46}]}, "notes_on_the_results": {"doubts": ["The search stopped with hops still untried that might give a lower path."]}, "run_times": ["r²SCAN relaxation of the perfect supercell, in our DFT code (128 atoms): 133 s on 16 vCPUs (AMD EPYC).", "r²SCAN single points at the full cutoff, on the fine mesh with a search for lower electronic states, and on the coarse mesh, in our DFT code, 2 runs (127 to 128 atoms): 669 to 695 s each on 32 vCPUs (AMD EPYC).", "single points in PBEsol, RPBE, optB86b-vdW, in our DFT code, 2 runs (127 to 128 atoms): 291 to 339 s each on 8 vCPUs (AMD EPYC, Intel Xeon).", "relaxations of a reference crystal or molecule in each functional, in our DFT code, 8 runs (2 to 8 atoms): 4 to 50 s each on 8 vCPUs (AMD EPYC, Intel Xeon 6975P-C).", "a search for forms and paths with the learned potential PET-OMat-S 1.0, which only proposes structures (127 atoms): 3,319 s on 8 vCPUs (AMD EPYC).", "a stretch of the search for the lowest path, which is many r²SCAN relaxations and elastic bands, in our DFT code, 2 runs (127 atoms): 1,077 to 1,876 s each on one H100.", "a search for forms and paths with the learned potential PET-MAD-S 1.6, which only proposes structures (127 atoms): 8,766 s on 8 vCPUs (AMD EPYC).", "r²SCAN single points at the full cutoff, on the fine mesh with a search for lower electronic states, and on the coarse mesh, in our DFT code, 4 runs (127 to 128 atoms): 37 to 49 s each on one H100.", "single points in PBEsol, RPBE, optB86b-vdW, in our DFT code, 2 runs (127 to 128 atoms): 13 to 24 s each on one H100.", "a search for single sites' forms with the learned potential PET-OMat-S 1.0, which only proposes structures, 2 runs (127 to 128 atoms): 67 to 692 s each on 4 vCPUs (AMD EPYC).", "r²SCAN relaxations of one site, in our DFT code, 2 runs (127 to 128 atoms): 193 to 1,408 s each on 8 vCPUs (AMD EPYC, AMD EPYC 9755)."]}